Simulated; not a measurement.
{"formula": "Ti2Pd3Cu3", "space_group": "R32", "property": "optical response and colour of a metal", "method": {"name": "r²SCAN", "program": "dft", "known_error": "In our tests on 21 metals, its reflectance near 633 nm missed the measured one by 4 percentage points in the median, but by 19 to 28 in copper, TiN and AuAl₂, and in an earlier test by 38 in VN."}, "notes": ["The spectrum is that of independent particles, without local fields or spin–orbit coupling. The free electrons' damping isn't calculated, but taken as 0.1 eV. The transitions between bands are smeared by 0.1 eV, and their lifetimes, which would smooth peaks and dips, are left out.", "A reflectance is a flat surface's at normal incidence, and the colour is that of its mirror reflection in daylight. They and ε are means over polarisations. The film is free-standing and has that mean ε, and the sunlight is AM1.5G. The sphere is far smaller than the wavelength, and a value for a range is a mean over photon energy. The dip is the lowest clear local minimum from 390 to 750 nm, and its place is only rough.", "r²SCAN puts the filled d bands of Cu too high, so any transitions from them begin too low, in a true metal by some tenths of an eV.", "The lowest plasmon is taken as the first energy at which ε₁ rises through zero with an ε₂ under 2, or under 5 if that zero is sharp. The strongest peak of energy loss can lie far higher. Over 8 eV ε₁ often grazes zero, so the plasmon can be many eV wide, and another zero could have counted. Its energy hasn't been tested against measurement."], "structure": {"cell": {"a": 6.885, "c": 8.159}, "sites": [["Ti", "6c", 0, 0, 0.2558], ["Pd", "9d", 0.7405, 0, 0], ["Cu", "9e", 0.2673, 0, 0.5]], "relaxed_in": "r²SCAN", "starting_structure": "a calculated one from the Alexandria database"}, "values": {"unscreened_plasma_energy_of_free_electrons_eV": 3.55, "least_unscreened_plasma_energy_over_polarisations_eV": 3.37, "polarisation_of_plasmon_and_onset": "none, as they are those of the mean ε", "lowest_plasmon_eV": 10.5, "interband_onset_eV": null, "reflectance_percent": {"450 nm": 51, "550 nm": 47, "633 nm": 57, "650 nm": 58}, "permittivity_at_633_nm": {"ε1": 0.9, "ε2": 26}, "dip_in_reflectance": {"wavelength_nm": 520, "reflectance_percent": 45}, "interband_ε2": {"0.5 eV": 18, "0.75 eV": 2.2, "1 eV": 9.8, "1.25 eV": 23, "1.5 eV": 32, "2 eV": 24, "3 eV": 21, "5 eV": 7.9}, "colour_CIELAB": {"L*": 76, "a*": 8, "b*": -1, "C*": 8}, "sunlight_absorbed_by_an_opaque_piece_percent": 47, "daylight_through_a_10_nm_film_percent": 24, "width_of_hyperbolic_range_eV": 0.0, "absorption_of_a_small_sphere_in_water_um2_per_um3": {"400 to 700 nm": 10, "700 to 1350 nm": 2.6}, "mean_interband_ε2_from_800_to_2500_nm": 15}, "ground_state": {"method": "r²SCAN", "program": "dft", "energy_above_hull_meV_per_atom": 47, "magnetic_order": "none"}, "notes_on_the_results": {"notes": ["The free electrons' plasma energy is 3.55 eV (3.6 across c and 3.4 along c). The mean ε₁ first rises through zero at 0.71 eV, but with an ε₂ of 5.9 that is too damped to count as a plasmon. The lowest zero that is sharp, or has little loss, is the plasmon at 10.50 eV.", "Up to 8 eV, the mean ε₂ of the transitions between bands has local peaks of 35 at 1.7 eV and 23 at 2.8 eV. It is already over 1 at 0.3 eV, the lowest energy that is looked at, so no onset is given. A clear window, in which it stays under 1 just above the plasmon, is looked for only where the plasmon lies under 5 eV.", "At 633 nm, depending on the polarisation, it reflects 58% across c and 54% along c, a contrast of 4 points.", "Between 0.5 and 5 eV, a small sphere of it in water absorbs with its most prominent peak at 0.71 eV, where its cross-section for each volume is 10 μm² per μm³ and ε is −2.9 + 5.8i for the polarisation that absorbs most. By 5 eV that cross-section has risen further, to 67. The sphere's plasmon needs ε₁ near −3.5 and a small ε₂.", "From 3.43 eV to 3.65 eV, ε₁ is negative for one polarisation and positive for another, and that is the widest of several such stretches. But to count as hyperbolic it has to be larger in size than ε₂ in both, and no such range is 0.05 eV wide. Within that stretch it comes nearest at 3.49 eV, where ε is 1.6 + 22i across c and −1.6 + 22i along c."]}, "run_times": {"this_property": ["r²SCAN single point with independent-particle optics (8 atoms, 9×9×9 k-mesh, 129 bands, k·p interpolation between the k-points): 2.0 min on 4 vCPUs (AMD EPYC)."]}}